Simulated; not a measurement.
{"formula": "Pb5ZrTi4O15", "space_group": "Cmm2", "property": "point defect", "of": {"defect": "interstitial H"}, "method": {"name": "HSE06 supercell at one k-point, with the atoms held where r²SCAN left them after a search in PBEsol, and corrected for its size", "program": "VASP 6.6.1, with our DFT code for the band gap and the permittivities, and pydefect 0.10.1 for the correction", "known_error": "Hydrogen's levels were 0.09 eV from measured ones on average in eight semiconductors, though in wide gaps it came out deep where a shallow state is also seen."}, "notes": ["Charges from +1 to −1 were calculated, in a supercell of 100 atoms whose images lie 10.4 Å apart. There, at one mean-value k-point, away from Γ, VASP relaxed twelve defect structures with PBEsol, and then, with r²SCAN, the best at each charge that the defect held. A relaxation stops, often at its first step in the second functional, once it is predicted to gain under 4 meV more in the first or 8 meV in the second, and that gain is counted. One that runs out of steps may have up to 50 meV left. The size correction (after Kumagai and Oba) uses a static permittivity of 19 to 84 by axis.", "Only its likeliest places were calculated, so a lower one may have been missed. Only the nearest neighbours are listed, so longer bonds may be left out.", "In such a compound of Pb and Ti, HSE06's gap may be too wide as well as too narrow, and the levels' depths err with it.", "The remaining notes are on the crystal's structure and ground state.", "The gap in r²SCAN is typically 20 to 30% too narrow, by our tests."], "values": {"host_band_gap_eV": 3.21, "stable_charges": [1, -1], "transition_levels": [{"charges": "+1/-1", "above_valence_band_eV": 2.96, "below_conduction_band_eV": 0.24}]}, "structure": {"cell": {"a": 5.526, "b": 27.645, "c": 4.381}, "sites": [["Pb", "2a", 0, 0, 0], ["Pb", "4e", 0, 0.2004, -0.0056], ["Pb", "4e", 0, 0.3974, 0.9962], ["Zr", "2b", 0, 0.5, 0.4433], ["Ti", "4e", 0, 0.1025, 0.4478], ["Ti", "4e", 0, 0.2991, 0.4461], ["O", "2b", 0, 0.5, 0.8924], ["O", "4c", 0.25, 0.25, 0.3507], ["O", "4e", 0, 0.103, 0.8459], ["O", "4e", 0, 0.2997, 0.8443], ["O", "8f", 0.2403, 0.0529, 0.3517], ["O", "8f", 0.2484, 0.3485, 0.3477]], "relaxed_in": "r²SCAN", "starting_structure": "a calculated one from the Materials Project"}, "ground_state": {"method": "r²SCAN", "program": "our DFT code", "energy_above_hull_meV_per_atom": 10, "magnetic_order": "none"}, "notes_on_the_results": {"notes": ["VASP then ran HSE06 on four of the defect's structures and on the perfect cell, with the atoms held. Those are the states that were stable in r²SCAN or might become so, and the hybrid hasn't tested any other charge. The valence-band top is the perfect cell's highest level, moved by r²SCAN's step from its k-point to the true top, and the gap of 3.2 eV is HSE06's by our DFT code. These values leave out spin–orbit coupling, which narrows the ground state's gap by 0.03 eV.", "As the Fermi level rises through the gap, the defect's charge goes from +1 to −1. (+1/−1) lies 2.96 eV above the valence-band top and 0.24 eV below the conduction-band bottom. It takes more than one electron at once (negative U), and there the charge 0 lies 0.24 eV higher by a hydrogen-like estimate.", "Counting from the valence-band top, the study from r²SCAN's energies, in the same gap, has (+1/−1) at 2.75 eV.", "At a charge of +1, it has 1 O at 0.97 Å. At a charge of −1, it has 1 Zr at 1.95 Å, 1 Pb at 2.02 Å and 2 O at 2.16 Å."]}, "run_times": {"this_property": ["Our DFT code, r²SCAN single point (25 atoms, 30 k-points): 22 s on 4 vCPUs (AMD EPYC).", "Our DFT code, HSE06 single point with band energies (25 atoms, 30 k-points, bands at 4 k-points): 4.1 min on 16 vCPUs (AMD EPYC).", "Our DFT code, r²SCAN single point with band energies (25 atoms, 72 k-points, bands at 4 k-points): 44 s on 4 vCPUs (AMD EPYC).", "Our DFT code, r²SCAN DFPT Γ-point phonons, permittivity and Born charges with their ground state (25 atoms, 30 k-points, further k-points of its own for the field's response): 2.4 min on 16 vCPUs (AMD EPYC).", "Our DFT code, r²SCAN DFPT Γ-point phonons with their ground state (25 atoms, 100 k-points): 3.1 min on 16 vCPUs (AMD EPYC).", "pydefect, finite-size charge corrections, 20 runs: 2 to 5 s each on 4 vCPUs, summing to 59 s.", "Its runs, timed or not, include those on the perfect crystal, and the semilocal search for the defect's structures."]}}